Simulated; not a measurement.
{"formula": "Ni4Pd5Pt2", "space_group": "C2/m", "property": "magnetic ground state among collinear orders", "method": {"name": "r²SCAN", "program": "dft", "known_error": "On metals of V to Ni other than oxides and halides in our tests, it told rightly whether a magnet has a net moment or is an antiferromagnet in 82 of 96, made strong magnets' net moments 14% too large on average, and gave moments to 13 of 22 that have no magnetic order. Its competing phases and elements may have used any of our builds. Put on one zero, their energies agreed within 0.13 meV per atom in nine of ten, but about one magnetic run in fifty ended in another state."}, "notes": ["The moments are spins alone, and a site's is that within a sphere whose radius is about 0.4 of its atom's shortest bond.", "A label such as Ni1 counts that element's sites, in the structure's order.", "The values with spin–orbit coupling rest on a further run, with no atom moved and the spins started along c. All the others leave it out.", "Moments that are too large can reverse the polarisation's sign, as they do in iron.", "In our tests r²SCAN made most magnetic metals' net moments too large, a few by over half. A weak moment can be several times too large, and even a large one may not be real."], "caution": "Some of these results are doubtful; see the notes after them.", "values": {"magnetic_order": "ferromagnetic", "kind_of_order_is_decided_in_this_method": true, "net_moment_μB_per_formula_unit": 6.02, "magnetisation_T": 0.47, "site_moments_μB": {"Ni1": 1.08, "Ni2": 1.03, "Pd1": 0.28, "Pd2": 0.3, "Pd3": 0.28, "Pt": 0.38}, "spin_polarisation_at_fermi_level_percent": -69, "with_spin_orbit": {"sizes_of_spin_moments_μB": {"Ni": 1.05, "Pd": 0.28, "Pt": 0.38}, "net_spin_moment_μB_per_formula_unit": 5.97}, "without_it_on_the_same_k_points": {"sizes_of_spin_moments_μB": {"Ni": 1.06, "Pd": 0.29, "Pt": 0.39}, "net_spin_moment_μB_per_formula_unit": 6.12}, "list_of_orders": [{"order": "parallel spins", "energy_meV_per_magnetic_atom": 0}, {"order": "spins opposed in none of the Ni1–Ni2 pairs at 2.55 Å, none of the Ni1–Pt pairs at 2.61 Å, none of the Pt–Pt pairs at 2.82 Å and all of the Ni2–Ni2 pairs at 3.74 Å", "energy_meV_per_magnetic_atom": 24}, {"order": "spins opposed in none of the Ni1–Ni2 pairs at 2.55 Å, none of the Ni1–Pt pairs at 2.61 Å, all of the Pt–Pt pairs at 2.82 Å and none of the Ni2–Ni2 pairs at 3.74 Å (0.3 μB on Pt)", "energy_meV_per_magnetic_atom": 25}, {"order": "spins opposed in all of the Ni1–Ni2 pairs at 2.55 Å and all of the Ni2–Ni2 pairs at 3.74 Å (no moment on Pt)", "energy_meV_per_magnetic_atom": 85}]}, "structure": {"cell": {"a": 8.529, "b": 3.813, "c": 9.486, "beta": 103.11}, "sites": [["Ni", "4i", 0.1887, 0, 0.271], ["Ni", "4i", 0.4487, 0, 0.1816], ["Pd", "2a", 0, 0, 0], ["Pd", "4i", 0.2794, 0, 0.905], ["Pd", "4i", 0.3612, 0, 0.5522], ["Pt", "4i", 0.0837, 0, 0.6466]], "relaxed_in": "r²SCAN", "starting_structure": "a calculated one from the Alexandria database"}, "ground_state": {"method": "r²SCAN", "program": "dft", "energy_above_hull_meV_per_atom": 41}, "notes_on_the_results": {"notes": ["By their coarse meshes of k-points, the list's energies can be several meV off.", "The polarisation is averaged over about 0.1 eV, and is negative since it favours the minority spin.", "This is the lowest state found from 27 collinear starts. The list's distances and energies, per Ni, are from rougher runs with fewer k-points, on the structure relaxed from parallel spins. With the two compared states relaxed and with the full k-points, the best other state lies 23 meV per Ni higher. The list leaves out further states, from +46 up."]}}